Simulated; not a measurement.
{"formula": "MgSn4As5", "space_group": "P3m1", "property": "band gap", "method": {"name": "HSE06, without phonons or spin–orbit coupling, but for the values that name the coupling", "program": "dft", "known_error": "In our tests HSE06 closed several narrow gaps, of up to 0.3 eV, and an optical one of 0.75 eV. A zero can also be false where the real crystal has a lower symmetry."}, "values": {"band_gap_eV": 0.0, "band_gap_with_spin_orbit_eV": 0.0}, "structure": {"cell": {"a": 4.141, "c": 41.287}, "sites": [["Mg", "1a", 0, 0, 0], ["Mg", "1a", 0, 0, 0.1714], ["Sn", "1a", 0, 0, 0.3619], ["Sn", "1a", 0, 0, 0.5778], ["Sn", "1a", 0, 0, 0.7961], ["Sn", "1b", "1/3", "2/3", 0.0949], ["Sn", "1b", "1/3", "2/3", 0.2663], ["Sn", "1b", "1/3", "2/3", 0.4828], ["Sn", "1b", "1/3", "2/3", 0.701], ["Sn", "1b", "1/3", "2/3", 0.9206], ["As", "1a", 0, 0, 0.0664], ["As", "1a", 0, 0, 0.2382], ["As", "1a", 0, 0, 0.4542], ["As", "1a", 0, 0, 0.6725], ["As", "1a", 0, 0, 0.8917], ["As", "1b", "1/3", "2/3", 0.156], ["As", "1b", "1/3", "2/3", 0.3301], ["As", "1b", "1/3", "2/3", 0.5463], ["As", "1b", "1/3", "2/3", 0.7645], ["As", "1b", "1/3", "2/3", 0.9826]], "relaxed_in": "r²SCAN+rVV10", "starting_structure": "a calculated one from the Alexandria database"}, "ground_state": {"method": "r²SCAN+rVV10", "program": "dft", "energy_above_hull_meV_per_atom": 105, "band_gap_eV": 0.0, "band_gap_with_spin_orbit_eV": 0.0, "magnetic_order": "none"}, "notes_on_the_results": {"notes": ["The valence and conduction bands overlap, by at least 0.38 eV.", "When HSE06 is made self-consistent with spin–orbit coupling, any gap is still under 0.05 eV."]}, "run_times": {"this_property": ["HSE06 single point with band energies (20 atoms, 49 k-points, bands at 5 k-points): 69 s on 32 vCPUs (AMD EPYC).", "HSE06+SOC single point with band energies (20 atoms, 49 k-points, bands at 3 k-points): 55 min on 16 vCPUs (Intel Xeon).", "Together these used 15 vCPU-hours."]}}